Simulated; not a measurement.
{"formula": "ScP3O9", "space_group": "Cc", "property": "electric field gradients and quadrupole couplings", "method": {"name": "r²SCAN", "program": "dft", "known_error": "In our tests on 74 crystals, 83 quadrupole couplings of various elements lay typically 10% from the measured ones, and within 25% four times in five, though small ones can be far off."}, "notes": ["The gradients are for atoms at rest. Vzz is the tensor's principal value of largest size. A coupling is the size of eQVzz/h, for the isotope's tabulated quadrupole moment Q (Stone, IAEA, INDC(NDS)-0833, 2021). A site's number counts its element's sites in the structure's order.", "The remaining notes are on the crystal's structure and ground state.", "The gap in r²SCAN is typically 20 to 30% too narrow, by our tests."], "caution": "The crystal's structure or ground state is in some doubt; see the notes after the results.", "values": {"sites": {"Sc": {"Vzz_1e21_V_per_m2": -1.04, "asymmetry": 0.6, "Vzz_axis": "at 28° to its shortest bond (to O)", "isotope": "45Sc", "quadrupole_coupling_size_MHz": 5.52, "highest_NQR_line_MHz": 1.14}, "P1": {"Vzz_1e21_V_per_m2": -6.77, "asymmetry": 0.59}, "P2": {"Vzz_1e21_V_per_m2": -6.85, "asymmetry": 0.78}, "P3": {"Vzz_1e21_V_per_m2": -7.07, "asymmetry": 0.59}, "O1": {"Vzz_1e21_V_per_m2": 8.86, "asymmetry": 0.15, "isotope": "17O", "quadrupole_coupling_size_MHz": 5.48, "highest_NQR_line_MHz": 1.64}, "O2": {"Vzz_1e21_V_per_m2": 8.81, "asymmetry": 0.08, "isotope": "17O", "quadrupole_coupling_size_MHz": 5.45, "highest_NQR_line_MHz": 1.63}, "O3": {"Vzz_1e21_V_per_m2": 9.1, "asymmetry": 0.21, "isotope": "17O", "quadrupole_coupling_size_MHz": 5.64, "highest_NQR_line_MHz": 1.68}, "O4": {"Vzz_1e21_V_per_m2": 14.4, "asymmetry": 0.32, "isotope": "17O", "quadrupole_coupling_size_MHz": 8.92, "highest_NQR_line_MHz": 2.62}, "O5": {"Vzz_1e21_V_per_m2": 14.4, "asymmetry": 0.31, "isotope": "17O", "quadrupole_coupling_size_MHz": 8.91, "highest_NQR_line_MHz": 2.62}, "O6": {"Vzz_1e21_V_per_m2": 15.0, "asymmetry": 0.28, "isotope": "17O", "quadrupole_coupling_size_MHz": 9.29, "highest_NQR_line_MHz": 2.75}, "O7": {"Vzz_1e21_V_per_m2": 9.05, "asymmetry": 0.08, "isotope": "17O", "quadrupole_coupling_size_MHz": 5.6, "highest_NQR_line_MHz": 1.68}, "O8": {"Vzz_1e21_V_per_m2": 9.18, "asymmetry": 0.22, "isotope": "17O", "quadrupole_coupling_size_MHz": 5.68, "highest_NQR_line_MHz": 1.69}, "O9": {"Vzz_1e21_V_per_m2": 9.08, "asymmetry": 0.02, "isotope": "17O", "quadrupole_coupling_size_MHz": 5.62, "highest_NQR_line_MHz": 1.69}}}, "structure": {"cell": {"a": 13.619, "b": 6.569, "c": 9.718, "beta": 127.13}, "sites": [["Sc", "4a", 0, 0.2358, 0], ["P", "4a", 0.1439, 0.1044, 0.829], ["P", "4a", 0.2417, 0.4329, 0.7285], ["P", "4a", 0.3543, 0.0851, 0.6691], ["O", "4a", 0.0397, 0.1228, 0.8393], ["O", "4a", 0.1285, 0.0444, 0.2018], ["O", "4a", 0.1536, 0.4182, 0.0952], ["O", "4a", 0.1709, 0.323, 0.7908], ["O", "4a", 0.2599, 0.2615, 0.6295], ["O", "4a", 0.2692, 0.067, 0.0145], ["O", "4a", 0.3621, 0.4905, 0.3824], ["O", "4a", 0.3974, 0.0217, 0.3318], ["O", "4a", 0.4488, 0.1678, 0.653]], "relaxed_in": "r²SCAN", "starting_structure": "a calculated one from the Materials Cloud three-dimensional crystals database, as copied in the data set Massive Atomic Diversity"}, "ground_state": {"method": "r²SCAN", "program": "dft", "energy_above_hull_meV_per_atom": 8, "magnetic_order": "none"}, "notes_on_the_results": {"notes": ["The remaining notes are on the crystal's structure and ground state.", "The crystal lies 8 meV per atom above another structure of this formula, one from the Materials Project in space group I-43d."]}, "run_times": {"this_property": ["r²SCAN single point with electric field gradients (26 atoms, 120 k-points): 9 s on 16 vCPUs (AMD EPYC)."]}}